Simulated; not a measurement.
{"formula": "TiNbPd6", "space_group": "P4/mmm", "property": "relaxed structure and formation energy", "method": {"name": "r²SCAN", "program": "dft", "known_error": "On alloys and other crystals with few anions or none in our tests, it missed measured formation enthalpies by 0.05 eV per atom and volumes by 1.5% on average. Its competing phases and elements may have used any of our builds. Put on one zero, their energies agreed within 0.13 meV per atom in nine of ten, but about one magnetic run in fifty ended in another state."}, "notes": ["A learned potential took the relaxation's first steps, and DFT finished it. No distortion of lower symmetry was looked for, except any that an order of spins or orbitals brings, so the crystal may be unstable against one.", "The hull is built from a list of measured and predicted phases of these elements, in the same method. Most of those were relaxed by a learned potential and then loosely by DFT, which in a few left the potential's cell as it was.", "In our tests the cohesive energies of 22 transition metals missed by 0.4 eV per atom on average, and a compound carries its elements' errors in proportion.", "The states at the Fermi level are averaged over about 0.1 eV.", "A label such as Pd1 counts that element's sites, in the structure's order.", "The formation energy is relative to ω-Ti (lower in r²SCAN than its usual form), bcc Nb and fcc Pd (ferromagnetic in r²SCAN, unlike the real metal; the moments lower that metal by about 10 meV per Pd atom).", "Our list of phases has no other structure of this formula, so none was compared.", "r²SCAN can give a metal moments that are too large, or that the real one lacks, and can choose the wrong order."], "structure": {"cell": {"a": 3.925, "c": 7.835}, "sites": [["Ti", "1a", 0, 0, 0], ["Nb", "1b", 0, 0, 0.5], ["Pd", "1c", 0.5, 0.5, 0], ["Pd", "1d", 0.5, 0.5, 0.5], ["Pd", "4i", 0, 0.5, 0.2487]], "relaxed_in": "r²SCAN", "before_relaxation": {"source": "a calculated one from the Alexandria database", "space_group": "P4/mmm", "cell": {"a": 3.958, "c": 7.911}, "sites": [["Ti", "1a", 0, 0, 0], ["Nb", "1b", 0, 0, 0.5], ["Pd", "1c", 0.5, 0.5, 0], ["Pd", "1d", 0.5, 0.5, 0.5], ["Pd", "4i", 0, 0.5, 0.2481]]}}, "values": {"formation_energy_eV_per_atom": -0.476, "energy_above_hull_meV_per_atom": 74, "cohesive_energy_eV_per_atom": 4.94, "band_gap_eV": 0.0, "states_at_fermi_level_per_eV_per_atom": 0.77, "unenhanced_sommerfeld_coefficient_mJ_per_K2_per_mol_of_atoms": 1.8, "density_g_per_cm3": 10.72, "volume_Å3_per_atom": 15.08, "magnetic_order": "antiferromagnetic", "kind_of_order_is_decided_in_this_method": true, "net_moment_μB_per_formula_unit": 0.0, "dimensions_of_bonding": 3, "is_polar": false, "nearest_neighbours_Å": {"Pd–Pd": 2.77, "Ti–Pd": 2.77, "Nb–Pd": 2.78}, "neighbours": {"Ti": "12 Pd (8 at 2.77 and 4 at 2.78 Å) [cuboctahedron]", "Nb": "12 Pd at 2.78 Å [cuboctahedron]", "Pd1": "8 Pd at 2.77 Å and 4 Ti at 2.78 Å [cuboctahedron]", "Pd2": "4 Nb at 2.78 Å and 8 Pd at 2.78 Å [cuboctahedron]", "Pd3": "2 Ti at 2.77 Å, 8 Pd (2 at 2.77 and 6 at 2.78 Å) and 2 Nb at 2.78 Å [cuboctahedron]"}, "shortest_distances_of_other_pairs_Å": {"Ti–Nb": 3.92, "Ti–Ti": 3.92, "Nb–Nb": 3.92}, "lowest_mixture_of_other_formulas": [{"formula": "TiPd3", "space_group": "P6_3/mmc", "share_of_atoms": 0.5, "formation_energy_eV_per_atom": -0.658, "structure_is_from": "the Materials Project"}, {"formula": "NbPd3", "space_group": "Pmmn", "share_of_atoms": 0.5, "formation_energy_eV_per_atom": -0.442, "structure_is_from": "the Materials Project"}], "energy_above_that_mixture_meV_per_atom": 74}, "run_times": {"relaxation_and_ground_state": ["The learned potential PET-MAD, first guess at the structure, which DFT may not use (8 atoms): 12 s on 4 vCPUs (Intel Xeon).", "r²SCAN single point, 14 runs: from 12 s (8 atoms, 294 k-points, light settings) to 93 s (16 atoms, 196 k-points, spin-polarised, light settings) on 4 vCPUs (Intel Xeon), summing to 8.9 min.", "r²SCAN single point, 5 runs (spin-polarised): from 24 s (16 atoms, 192 k-points, light settings) to 47 s (32 atoms, 100 k-points, light settings) on 16 vCPUs (Intel Xeon), summing to 2.6 min.", "r²SCAN relaxation (8 atoms, 294 k-points, spin-polarised, 4 steps): 10 s on 16 vCPUs (Intel Xeon).", "r²SCAN single point (16 atoms, 150 k-points, spin-polarised, light settings): 73 s on 16 vCPUs (Intel Xeon).", "r²SCAN single point with band energies (16 atoms, 392 k-points, bands at 100 k-points, spin-polarised): 50 s on 16 vCPUs (Intel Xeon).", "Together these used 1.9 vCPU-hours."]}}